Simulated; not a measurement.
{"formula": "CuHg2AlSe4", "space_group": "I-4", "property": "surface energy and band edges", "of": {"face": "(1 1 0)", "terminations": ["Se, with CuHg at 0.17 Å beneath it as cut", "Se, with HgAl at 0.16 Å beneath it as cut"]}, "method": {"name": "r²SCAN+rVV10 on a slab", "program": "dft"}, "notes": ["The cut breaks 4.2 Hg–Se (2.66 to 2.68 Å), 2.1 Al–Se (2.40 Å) and 2.1 Cu–Se (2.39 Å) bonds per nm², for the two new faces together.", "The slab's two sides differ, so its energy and stress are their means, and any pair of numbers is in the order of the terminations.", "The slab is bare and stoichiometric. A learned potential (PET-OMat) chose its cut.", "The values leave out spin–orbit coupling.", "The remaining notes are on the crystal's structure and ground state.", "r²SCAN+rVV10 puts Cu's and Ag's filled d levels too high, so such a compound's gap is typically 0.6 to 1.1 eV too narrow, and can close."], "caution": "Some of these results are doubtful; see the notes after them.", "structure": {"cell": {"a": 5.887, "c": 11.466}, "sites": [["Cu", "2a", 0, 0, 0], ["Hg", "2b", 0, 0, 0.5], ["Hg", "2c", 0, 0.5, 0.25], ["Al", "2d", 0, 0.5, 0.75], ["Se", "8g", 0.21, 0.2506, 0.8758]], "relaxed_in": "r²SCAN+rVV10", "starting_structure": "a calculated one from the Alexandria database", "slab": {"atoms": 40, "thickness_A": 20.8, "surface_cell": {"a": 7.08, "b": 7.08, "gamma": 108.0}}}, "values": {"mean_surface_energy_J_per_m2": null, "ionisation_energy_eV": null, "electron_affinity_eV": null}, "ground_state": {"method": "r²SCAN+rVV10", "program": "dft", "energy_above_hull_meV_per_atom": 7, "magnetic_order": "none"}, "notes_on_the_results": {"notes": ["As cut, the slab seems to have an electric field inside, from a polar cut or from charge that passes between its sides, and it wasn't relaxed. Another termination of this face needn't have one. Such a field tilts a slab's levels, and makes its energy depend on its thickness. So its figures are unreliable, and none is given as a value."], "on_the_method": {"known_error": "None applies, since it gives no value."}}, "run_times": {"this_property": ["The learned potential PET-OMat, first guess at the structure, which DFT may not use (8 atoms): 10 s on 4 vCPUs (Intel Xeon).", "The learned potential PET-OMat, screening and relaxations of candidate slabs, 3 runs (at most 128 atoms): from 85 s (1 face) to 4.8 min (14 faces) on 16 vCPUs (AMD EPYC), summing to 7.9 min.", "r²SCAN+rVV10 single point, 27 runs: from 11 s (8 atoms, 170 k-points) to 13 min (128 atoms, 20 k-points, cell with vacuum) on 16 vCPUs (AMD EPYC), summing to 65 min.", "r²SCAN+rVV10 single point (8 atoms, 144 k-points): 20 s on 4 vCPUs (AMD EPYC).", "r²SCAN+rVV10 relaxation in a fixed cell, 9 runs (cell with vacuum): from 72 s (40 atoms, 8 k-points, 6 steps) to 6.3 min (64 atoms, 24 k-points, 7 steps) on 16 vCPUs (AMD EPYC), summing to 26 min.", "r²SCAN+rVV10 single point with band energies (64 atoms, 10 k-points, bands at 22 k-points, cell with vacuum): 3.7 min on 16 vCPUs (AMD EPYC).", "r²SCAN+rVV10 single point with band energies, 2 runs (8 atoms, bands at 1 k-point): 10 s (75 k-points) and 14 s (5×5×5 k-mesh) on 4 vCPUs (AMD EPYC).", "HSE06 single point with band energies, 2 runs (8 atoms, 75 k-points): 18 s (bands at 1 k-point) and 31 s (bands at 3 k-points) on 16 vCPUs (AMD EPYC).", "HSE06 single point, 2 runs: 31 s (8 atoms, 75 k-points) and 15 min (40 atoms, 3 k-points, cell with vacuum) on 16 vCPUs (AMD EPYC).", "HSE06 single point (48 atoms, 6 k-points, cell with vacuum): 37 min on 32 vCPUs (AMD EPYC).", "Together these used 52 vCPU-hours.", "These runs were for 6 cuts of its faces together."]}}